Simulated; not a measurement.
{"formula": "SrGaS3", "space_group": "P-1", "property": "Bader charges", "method": {"name": "r²SCAN, with Bader's analysis of the density", "program": "our DFT code", "known_error": "In our tests on over 100 crystals, our DFT code's and VASP's mean charges of an element differed by 0.01 e in the median, and by about 0.3 e at most, in perchlorates, where our DFT code's match a calculation with all the electrons."}, "notes": ["Sites are numbered by element in the order of the structure's list, and are given only where an element's atoms differ by 0.05 e or more.", "A Bader charge is not an oxidation state: in a salt it's usually smaller, and in an alloy it also counts how the atoms share the space.", "Our own script averages the atoms' charges, and gives any maximum of the density on a bond between two like atoms of a non-metal or metalloid to those atoms.", "The remaining notes are on the crystal's structure and ground state.", "The gap in r²SCAN is typically 20 to 30% too narrow, by our tests."], "values": {"mean_charges_e": {"Sr": 1.58, "Ga": 1.32, "S": -0.97}, "charges_of_unlike_sites_e": {"S1": -0.61, "S2": -1.08, "S3": -1.2}, "mean_basin_volumes_Å3": {"Sr": 19.8, "Ga": 12.3, "S": 29.3}}, "structure": {"cell": {"a": 4.59, "b": 7.247, "c": 7.345, "alpha": 81.73, "beta": 84.58, "gamma": 85.36}, "sites": [["Sr", "2i", 0.2412, 0.3371, 0.3013], ["Ga", "2i", 0.0532, 0.1333, 0.8158], ["S", "2i", 0.1812, 0.9199, 0.4417], ["S", "2i", 0.2345, 0.8357, 0.9166], ["S", "2i", 0.288, 0.386, 0.7034]], "relaxed_in": "r²SCAN", "starting_structure": "a calculated one from the Alexandria database"}, "ground_state": {"method": "r²SCAN", "program": "our DFT code", "energy_above_hull_meV_per_atom": 81, "magnetic_order": "none"}, "run_times": {"this_property": ["Our DFT code, r²SCAN single point with Bader charges (10 atoms, 168 k-points): 11 s on 16 vCPUs (AMD EPYC)."]}}